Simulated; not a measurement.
{"property": "binding energies and charge levels of a defect pair", "host": "β-Ga₂O₃", "formula": "Ga2O3", "space_group": "C2/m", "defect": "Al on a site of Ga next to Hf on a site of Ga", "symbol": "Al_Ga–Hf_Ga", "method": "The defects' values and the gaps are calculated by DFT, and not measured. The main ones are the hybrid HSE06's, with PBE0's and r²SCAN's beside them where those were obtained. The program is the DFT code, a plane-wave PAW code, at 420 eV, with one mean-value k-point in each supercell. In every functional the cell is held at r²SCAN's lattice, and the host's sites and the distances between them are r²SCAN's. At each charge r²SCAN relaxed many starts in the small cell (sites, bonds made or broken, spins and random moves), and the best of those in the main cell. HSE06 then relaxed the best few at the charges that might be stable, with further starts where a carrier might settle on one atom. PBE0, whose gap is wider, relaxed HSE06's lowest states again. Charged cells have Kumagai and Oba's correction (Phys. Rev. B 89, 195205), by our own code, with the static permittivity. Band edges are the perfect crystal's in the same functional, a hybrid's from a coarse mesh plus r²SCAN's change to a fine one, and they aren't shifted to the measured gap. As a check of the size, r²SCAN's lowest structures were relaxed again in the large cell. There is no spin–orbit coupling, dispersion term or vibrational energy. Each run's spin is collinear and fixed. Open shells with no net spin were tried only on dangling bonds in a covalent crystal, or where some moments had turned over by themselves. Holes on separate anions were mostly tried only with parallel spins, so their net spin is undecided.", "known_error": "Against 60 measured levels of pairs, most of them in Si and none a deep one in an oxide, this method's HSE06 missed by 0.09 eV on average and by at most 0.42, so close levels or spins may be in the wrong order, and 14 of the 60 came out metastable or at or beyond a band's edge. Against 18 measured binding energies HSE06 missed by 0.21 eV on average and by at most 0.74, nearly always binding too strongly. Other functionals' values weren't checked against measurements. Levels in wide-gap oxides and nitrides are probably less sure, since they move with the share of exact exchange. The large cell moved about 95% of r²SCAN's levels and bindings by 0.09 eV or less, though it tends to move a layered host's further. Searching 61 defects again, with three times the random moves, found a lower state in HSE06 for 5 of them, by 0.2 to 0.5 eV, and at 7 of 183 stable charges.", "definitions": "The two parts are nearest neighbours of their kinds of site, and an interstitial lies beside its partner or on an atom beside it. A binding energy is the separate parts' energy less the pair's, so it's positive where they attract. At a fixed charge the parts share it in the cheapest way that their counted states allow, which may leave a hole (h⁺) or an electron (e⁻) to the crystal. At a given Fermi level each has its own stable charge, and electrons come and go at that level. A neutral defect is the lowest of its neutral state and its charged ones with their carriers given to the crystal, at the band's edge or self-trapped. Each charge has the lowest sites, shape and spin that were found for it, so a level may join states on unlike sites. Levels are thermodynamic. Stable charges, structures and unlabelled values are HSE06's. A level at or just beyond an edge is of a localised state, and may lie inside the real gap, above all where HSE06's is too narrow. Another functional's values are for the same charges, from its own valence band, and may lie outside its own gap. They're left out where no such state was obtained in it, or its lowest isn't counted. A state isn't counted if a carrier has over 30% of its weight spread on the far half of the atoms, so shallow, hydrogen-like levels are missing, and such a donor or acceptor shows as charged across the gap. Nor is one in which the host breaks down at an extreme charge, by joining its anions with more holes than the parts bring or by further atoms leaving their sites, though most that have a milder charge's shape do count, as do most pairs with v_O at +2. Such states weren't searched in full. A state's energy is its cell's less the perfect cell's, with its electrons exchanged at the valence band's top and no reservoir for its atoms. Its nearest atoms are in Å from its middle. An atom's moment is the spin in its share of the cell, which can be a neighbour's dangling bond's. A small v is a vacancy.", "band_gap_eV": {"HSE06": 4.18, "PBE0": 4.9, "r2SCAN": 3.03}, "binding_energies": {"at_fixed_charge": [{"reaction": "Al_Ga(0) + Hf_Ga(+1) → Al_Ga–Hf_Ga(+1)", "binding_eV": {"HSE06": 0.03, "PBE0": 0.03, "r2SCAN": 0.03, "r2SCAN_in_the_large_cell": 0.02}}], "by_fermi_level_in_HSE06": [{"fermi_level": "the host's own trapped hole's", "reaction": "Al_Ga(0) + Hf_Ga(+1) → Al_Ga–Hf_Ga(+1)", "binding_eV": {"HSE06": 0.03}}, {"fermi_level": "mid-gap", "reaction": "Al_Ga(0) + Hf_Ga(+1) → Al_Ga–Hf_Ga(+1)", "binding_eV": {"HSE06": 0.03}}, {"fermi_level": "the conduction band's bottom", "reaction": "Al_Ga(0) + Hf_Ga(+1) → Al_Ga–Hf_Ga(+1)", "binding_eV": {"HSE06": 0.03}}], "between_neutral_defects_in_HSE06": {"binding_eV": {"HSE06": 0.03}, "with_their_carriers_in_the_crystal": ["Al_Ga–Hf_Ga(+1)", "Hf_Ga(+1)"]}}, "stable_charges_in_HSE06": [1], "charge_transition_levels": [], "parts_alone": {"Al_Ga": {"stable_charges_in_HSE06": [0], "charge_transition_levels": []}, "Hf_Ga": {"stable_charges_in_HSE06": [1], "charge_transition_levels": []}}, "states": [{"method": "HSE06", "charge": 1, "stable_for_fermi_levels_eV": [0.0, 4.18], "net_spin_μB": 0, "structure": "One Al lies on a 6-fold site of Ga, with 6 O at 1.86 to 2.06 Å. One Hf lies on a 6-fold site of Ga, with 6 O at 2.02 to 2.16 Å. Those two atoms are 3.10 Å apart.", "energy_eV": {"HSE06": -8702.695}, "of_which_Kumagai_Oba_correction_eV": 0.269, "nearest_atoms": ["Al 0.00 1.55 0.05", "Hf 0.00 -1.55 -0.05", "O 0.32 2.96 -1.11", "O -1.86 1.47 -0.30", "O 0.32 0.10 -1.17", "O 1.85 1.47 0.67", "O -0.16 2.95 1.40", "O 0.36 -3.16 -1.21", "O -2.00 -1.56 -0.34", "O -0.16 0.03 1.42", "O 1.97 -1.55 0.69", "O -0.15 -3.09 1.45"], "next_state_found": {"method": "HSE06", "higher_by_eV": {"HSE06": 0.1}, "net_spin_μB": 0, "structure": "One Al lies on a 4-fold site of Ga, with 4 O at 1.75 to 1.78 Å. One Hf lies on a 6-fold site of Ga, with 6 O at 2.01 to 2.16 Å. Those two atoms are 3.31 Å apart."}}], "search": {"charges_tried": [-1, 0, 1], "r2SCAN_relaxations_in_the_small_cell": 194, "r2SCAN_relaxations_in_the_main_cell": 9, "HSE06_relaxations": 3}, "host_crystal": {"lattice": "relaxed in r²SCAN", "primitive_cell_Å": ["0.0000 3.0389 0.0000", "-1.3883 0.0000 5.6397", "6.1273 -1.5195 0.0024"], "atoms_Å": ["Ga 0.7000 0.0000 1.6630", "Ga 4.0390 1.5195 3.9792", "Ga 3.9246 0.0000 1.0480", "Ga 0.8144 1.5195 4.5941", "O 1.1667 0.0000 3.4363", "O 3.5723 1.5195 2.2059", "O 2.0360 0.0000 0.3591", "O 2.7030 1.5195 5.2830", "O 5.0319 0.0000 4.2674", "O -0.2929 1.5195 1.3748"], "static_permittivity_in_r2SCAN_xx_yy_zz": [10.2, 10.4, 12.2], "supercells": {"small": {"atoms": 80, "nearest_image_Å": 9.5}, "main": {"atoms": 170, "nearest_image_Å": 12.6, "matrix": [[-2, -2, -1], [-4, 1, 0], [1, -1, -2]], "k_point": [0.23, -0.188, -0.083]}, "large": {"atoms": 340, "nearest_image_Å": 16.3}}}, "notes_on_the_results": {"notes_with_values_in_HSE06_unless_they_name_another_method": ["In HSE06 the host traps a hole by itself, 0.24 eV from the band's edge, so a further one that a defect holds no more than 0.05 eV deeper isn't counted."]}, "run_times": ["search of many r²SCAN relaxations, four at a time, in the small cell, 6 runs (80 atoms): 615 to 1,388 s each on 16 vCPUs (AMD EPYC).", "r²SCAN relaxation, in the main cell, 10 runs: 52 to 160 s each on 8 vCPUs (AMD EPYC, Intel Xeon).", "HSE06 band edges, in the primitive cell (10 atoms): 16 s on 32 vCPUs (AMD EPYC).", "r²SCAN band edges, in the primitive cell, 2 runs (10 atoms): 4 to 44 s each on 32 vCPUs (AMD EPYC).", "HSE06 relaxation, in the main cell, 4 runs: 7 s each on one H100.", "r²SCAN relaxation, in the large cell: 58 s on 32 vCPUs (AMD EPYC).", "r²SCAN relaxation, in the large cell: 6 s on one H100.", "PBE0 relaxation, in the main cell, 2 runs: 6 to 7 s each on one H100.", "PBE0 band edges, in the primitive cell (10 atoms): 13 s on 32 vCPUs (AMD EPYC)."]}